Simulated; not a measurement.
{"formula": "RuOF2", "space_group": "Pca2_1", "property": "band gap", "method": {"name": "HSE06, without phonons or spin–orbit coupling", "program": "dft", "known_error": "In our one test on a magnet of a 4d or 5d metal HSE06's gap was about 2 eV wider than the measured one, and in 44 magnetic insulators of 3d metals it missed by 0.7 eV on average."}, "notes": ["HSE06's band edges were sought on its k-mesh, at points where the ground state's bands lie at or near their edges, and where its own levels pointed to a narrower gap. So a place that symmetry doesn't fix is usually taken from those bands, and is only rough.", "Coordinates of k are in the reciprocal axes of the conventional cell.", "The remaining notes are on the crystal's structure and ground state.", "r²SCAN+rVV10 can choose the wrong magnetic order, or give one to a crystal that really has none."], "caution": "The crystal's structure or ground state is in some doubt; see the notes after the results.", "values": {"band_gap_eV": 2.19, "gap_type": "indirect", "valence_top_at": "zone-boundary point k = (0.5, 0, 0)", "conduction_bottom_at": "Γ", "least_direct_gap_eV": 2.32, "least_direct_gap_at": "near k = (0.33, 0, 0)"}, "structure": {"cell": {"a": 4.938, "b": 7.388, "c": 4.926}, "sites": [["Ru", "4a", 0.0093, 0.1585, 0], ["O", "4a", 0.1549, 0.0672, 0.3519], ["F", "4a", 0.1409, 0.3797, 0.1014], ["F", "4a", 0.157, 0.7457, 0.1562]], "relaxed_in": "r²SCAN+rVV10", "starting_structure": "a calculated one from the Open Quantum Materials Database"}, "ground_state": {"method": "r²SCAN+rVV10", "program": "dft", "energy_above_hull_meV_per_atom": 51, "band_gap_eV": 0.63, "magnetic_order": "antiferromagnetic"}, "notes_on_the_results": {"notes": ["The remaining notes are on the crystal's structure and ground state.", "Another structure of this formula, one from OQMD in space group Immm, lies 20 meV per atom below the crystal.", "The ground state leaves out spin–orbit coupling, which is strong on Ru, and can change or remove the moments, and with them the order and any gap."]}, "run_times": {"this_property": ["HSE06 single point with band energies (16 atoms, 54 k-points, bands at 7 k-points, spin-polarised): 53 s on 16 vCPUs (AMD EPYC)."]}}